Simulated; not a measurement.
{"material": "amorphous Y₂Zr₂O₇ on Si₃Ge", "family": "amorphous insulators on silicon, germanium and other cubic channels", "design": {"channel": "Si3Ge", "host": "Zr", "guest": "Y", "share": 0.5, "nitrogen": 0}, "what": "one periodic stack of amorphous Y₂Zr₂O₇ and Si₃Ge(001), with two interfaces", "formula": "Y20Zr20Ge24O86Si64", "method": "A stack is periodic, with two abrupt interfaces on Si₃Ge(001), and has no native oxide, interlayer, hydrogen or fixed charge. The insulator has just enough extra anions to take the electrons of the faces' cut bonds. The channel is an unstrained, ordered cell of eight atoms, and not a random alloy. The insulator was melted and quenched between the faces by the learned potential PET-MAD, with every mass set to 25 u, under restraints that keep the channel whole, its back bonds free of anions, the anions apart and the film unpolarised. Then r²SCAN relaxed it for up to about eight steps at one k-point, with the channel's inner planes held, and lined up the two sides by the potentials at their atoms. The insulator's edges are medians over 6 cells of the glass alone, which PET-MAD quenched and r²SCAN relaxed. They are from PBE0 with 1/ε∞ of exact exchange, in one snapshot of PET-MAD's zero-point and 300 K vibrations. The channel's edges are HSE06's at r²SCAN's lattice, with the valence edge raised as spin–orbit coupling raises r²SCAN's. The code is our DFT code, but for the channel's lattice and spin–orbit shift and the glass's ε∞, which are VASP's.", "check_against_measurements": {"summary": "This method failed its check, against internal photoemission from one group on 12 channels and photoemission from seven groups on silicon. Between channels, a change in the insulator's conduction edge over the channel's valence edge was 0.68 eV off (root mean square), where 0.5 was allowed and predicting no change gives 0.70. A change of insulator was 0.69 eV off for electrons, against 0.64, and 0.87 for holes, against 0.92. Without silica, both were about twice as far off as predicting no change. Against internal photoemission, the conduction edges of insulators other than silica lay 0.5 eV too low on silicon, on average, and 0.5 eV too high on germanium. Barriers for holes were 0.7 eV too high on average, and Al₂O₃'s and HfO₂'s on silicon 0.9 to 2.3 eV too high. Nine of the alloy channels weren't compared, SiGe among them. The channel's gap, which the barrier for electrons subtracts, is unchecked, as are the density, the permittivity and the bonds.", "properties": {}}, "caveats": ["The potential feels no long-range field, and it sets where the ions near the interface end up, and so the interface's dipole. Melting eight pairs again in r²SCAN moved their mean barriers by up to 0.7 eV, and the standard errors leave that out.", "A stack has a gap if r²SCAN gives it over 0.3 eV at its one k-point. The others are averaged in, and the mean is unsound if they are the majority.", "By our own rule, a cell is partly crystallised if its cations' strongest Bragg peak is over half a perfect crystal's. Glassy ones have 0.15 to 0.4 of it, and some lie between.", "The hybrid's gaps of these glasses can miss those of real films by about 2 eV either way. Silica's is 9.9 eV against a measured 8.9 (Afanas'ev and Stesmans, 2000)."], "against_photoemission": "This very pair wasn't compared. In the check's Y₂O₃ on Si, the insulator's conduction edge over the channel's valence edge is 0.13 eV below the median of 2 series of measurements (whose values span 0.4 eV), and the barrier for holes is 0.14 eV below the median of 2 series of measurements (whose values span 0.8 eV). In the check's ZrO₂ on Si, the insulator's conduction edge over the channel's valence edge is 0.57 eV below the median of 3 series of measurements (whose values span 1.0 eV), and the barrier for holes is 0.30 eV above the median of 3 series of measurements (whose values span 0.6 eV). This design may miss by another amount.", "this_stack": {"electron_barrier_ev": 1.629, "hole_barrier_ev": 3.183, "r2scan_gap_at_one_k_point_ev": 1.222}, "mean_of_all_stacks": {"electron_barrier_ev": 1.617, "hole_barrier_ev": 3.195, "percent_with_a_gap": 90.0}, "partly_crystallised": false, "strongest_bragg_peak_of_the_cations": 0.245, "mean_atom_of_the_channel_faces": {"bonds_to_insulator_anions": 2.062, "bonds_to_insulator_cations": 0.0, "bonds_along_the_face": 0.0, "share_with_under_four_bonds": 0.0}, "largest_force_left_ev_angstrom": 0.057, "quench_ps": 13.8, "structure_from_learned_potential": {"lattice_angstrom": [[10.99, 0.0, 0.0], [0.0, 10.99, 0.0], [0.0, 0.0, 30.335]], "sites_fractional": [["Si", 0.967, 0.9837, 0.4607], ["Si", 0.277, 0.2705, 0.4521], ["Si", 0.0331, 0.5224, 0.451], ["Si", 0.2382, 0.7307, 0.4499], ["Si", 0.5271, 0.0113, 0.452], ["Si", 0.721, 0.229, 0.4622], ["Si", 0.4662, 0.491, 0.4588], ["Si", 0.7696, 0.772, 0.4483], ["Ge", 0.1291, 0.3714, 0.4075], ["Si", 0.3838, 0.1263, 0.4097], ["Ge", 0.1193, 0.8817, 0.4132], ["Si", 0.3784, 0.6266, 0.4062], ["Ge", 0.6211, 0.3792, 0.4161], ["Si", 0.8709, 0.1305, 0.4137], ["Ge", 0.6302, 0.8784, 0.4035], ["Si", 0.884, 0.6281, 0.4087], ["Si", 0.9975, 0.2475, 0.3645], ["Ge", 0.2509, 0.0032, 0.3648], ["Si", 0.0027, 0.754, 0.3629], ["Ge", 0.2523, 0.5004, 0.3609], ["Si", 0.5038, 0.2532, 0.3641], ["Ge", 0.7575, 0.0089, 0.3612], ["Si", 0.5018, 0.7503, 0.3615], ["Ge", 0.7506, 0.5008, 0.3656], ["Si", 0.1236, 0.1264, 0.317], ["Si", 0.3764, 0.3736, 0.317], ["Si", 0.1236, 0.6264, 0.317], ["Si", 0.3764, 0.8736, 0.317], ["Si", 0.6236, 0.1264, 0.317], ["Si", 0.8764, 0.3736, 0.317], ["Si", 0.6236, 0.6264, 0.317], ["Si", 0.8764, 0.8736, 0.317], ["Si", 0.9986, 0.0014, 0.2727], ["Si", 0.2514, 0.2486, 0.2727], ["Si", 0.9986, 0.5014, 0.2727], ["Si", 0.2514, 0.7486, 0.2727], ["Si", 0.4986, 0.0014, 0.2727], ["Si", 0.7514, 0.2486, 0.2727], ["Si", 0.4986, 0.5014, 0.2727], ["Si", 0.7514, 0.7486, 0.2727], ["Ge", 0.1236, 0.3736, 0.2274], ["Si", 0.3764, 0.1264, 0.2274], ["Ge", 0.1236, 0.8736, 0.2274], ["Si", 0.3764, 0.6264, 0.2274], ["Ge", 0.6236, 0.3736, 0.2274], ["Si", 0.8764, 0.1264, 0.2274], ["Ge", 0.6236, 0.8736, 0.2274], ["Si", 0.8764, 0.6264, 0.2274], ["Si", 0.9986, 0.2486, 0.1811], ["Ge", 0.2514, 0.0014, 0.1811], ["Si", 0.9986, 0.7486, 0.1811], ["Ge", 0.2514, 0.5014, 0.1811], ["Si", 0.4986, 0.2486, 0.1811], ["Ge", 0.7514, 0.0014, 0.1811], ["Si", 0.4986, 0.7486, 0.1811], ["Ge", 0.7514, 0.5014, 0.1811], ["Si", 0.1236, 0.1264, 0.1359], ["Si", 0.3764, 0.3736, 0.1359], ["Si", 0.1236, 0.6264, 0.1359], ["Si", 0.3764, 0.8736, 0.1359], ["Si", 0.6236, 0.1264, 0.1359], ["Si", 0.8764, 0.3736, 0.1359], ["Si", 0.6236, 0.6264, 0.1359], ["Si", 0.8764, 0.8736, 0.1359], ["Si", 0.9914, 0.0063, 0.0881], ["Si", 0.252, 0.2484, 0.09], ["Si", 0.996, 0.5025, 0.0924], ["Si", 0.2489, 0.7538, 0.0943], ["Si", 0.4927, 0.0088, 0.0899], ["Si", 0.7491, 0.2492, 0.0872], ["Si", 0.5045, 0.4981, 0.0904], ["Si", 0.7479, 0.7516, 0.0891], ["Ge", 0.1166, 0.3711, 0.0476], ["Si", 0.381, 0.1406, 0.0402], ["Ge", 0.1189, 0.869, 0.0482], ["Si", 0.3811, 0.6385, 0.0515], ["Ge", 0.6084, 0.3608, 0.04], ["Si", 0.8753, 0.1321, 0.0355], ["Ge", 0.6132, 0.8795, 0.044], ["Si", 0.8726, 0.6212, 0.0455], ["Si", 0.9869, 0.2871, 0.9917], ["Ge", 0.2521, 0.9924, 0.0024], ["Si", 0.0233, 0.7182, 0.0037], ["Ge", 0.2435, 0.5212, 0.0104], ["Si", 0.4912, 0.2338, 0.9748], ["Ge", 0.7123, 0.0155, 0.9904], ["Si", 0.4661, 0.774, 0.9996], ["Ge", 0.7589, 0.4809, 0.9966], ["Zr", 0.8452, 0.5215, 0.638], ["O", 0.3142, 0.9425, 0.7014], ["O", 0.7696, 0.5633, 0.7985], ["O", 0.4336, 0.3581, 0.5729], ["Zr", 0.5113, 0.7557, 0.5188], ["O", 0.1968, 0.5516, 0.564], ["O", 0.9162, 0.0568, 0.7917], ["O", 0.9195, 0.3915, 0.8203], ["O", 0.6045, 0.6197, 0.8751], ["O", 0.2224, 0.3246, 0.6824], ["O", 0.9976, 0.3781, 0.7407], ["Y", 0.818, 0.7381, 0.553], ["O", 0.4442, 0.0742, 0.7671], ["O", 0.0047, 0.894, 0.8573], ["Zr", 0.993, 0.7546, 0.8996], ["O", 0.6217, 0.8459, 0.8318], ["Y", 0.8351, 0.0346, 0.7277], ["O", 0.8271, 0.945, 0.5787], ["Y", 0.2092, 0.7827, 0.5612], ["O", 0.2277, 0.2058, 0.4964], ["O", 0.4996, 0.9249, 0.494], ["O", 0.7023, 0.911, 0.6768], ["O", 0.2792, 0.0403, 0.8575], ["Y", 0.1922, 0.5304, 0.9055], ["O", 0.8418, 0.7298, 0.6306], ["Y", 0.1136, 0.5034, 0.7058], ["O", 0.5563, 0.3211, 0.6488], ["O", 0.8814, 0.5513, 0.5699], ["O", 0.6488, 0.1292, 0.7138], ["O", 0.0358, 0.195, 0.852], ["Zr", 0.5692, 0.2396, 0.7667], ["O", 0.471, 0.8291, 0.7639], ["Y", 0.6418, 0.9472, 0.6094], ["O", 0.6186, 0.4086, 0.7473], ["Zr", 0.0923, 0.3487, 0.8043], ["Zr", 0.8025, 0.7555, 0.7002], ["O", 0.6227, 0.1168, 0.4683], ["O", 0.3988, 0.1462, 0.6714], ["O", 0.1527, 0.0847, 0.6845], ["Y", 0.0578, 0.2322, 0.6482], ["O", 0.0377, 0.2734, 0.5646], ["O", 0.1338, 0.6289, 0.4625], ["O", 0.2527, 0.9781, 0.5638], ["Y", 0.109, 0.0247, 0.8171], ["O", 0.7718, 0.4055, 0.6869], ["O", 0.9911, 0.573, 0.8885], ["Zr", 0.8166, 0.4278, 0.7579], ["O", 0.73, 0.0789, 0.854], ["O", 0.1783, 0.7275, 0.901], ["O", 0.3946, 0.1893, 0.9363], ["Y", 0.8004, 0.5201, 0.8728], ["O", 0.9599, 0.8892, 0.6891], ["Y", 0.5986, 0.1943, 0.8909], ["O", 0.7154, 0.9196, 0.943], ["O", 0.014, 0.7885, 0.5654], ["Zr", 0.6316, 0.8015, 0.9009], ["O", 0.82, 0.3267, 0.6073], ["Zr", 0.7235, 0.2367, 0.6617], ["Zr", 0.5077, 0.5293, 0.9254], ["Y", 0.8592, 0.1475, 0.5633], ["O", 0.7083, 0.5414, 0.9452], ["O", 0.3051, 0.768, 0.4956], ["O", 0.028, 0.4521, 0.6349], ["O", 0.4946, 0.9319, 0.8906], ["Zr", 0.1461, 0.8674, 0.7063], ["O", 0.1897, 0.6909, 0.7125], ["Zr", 0.2909, 0.1612, 0.7286], ["O", 0.1613, 0.8826, 0.7704], ["O", 0.6933, 0.7128, 0.4896], ["O", 0.3798, 0.4992, 0.6414], ["O", 0.7669, 0.251, 0.7776], ["Y", 0.301, 0.8831, 0.9066], ["O", 0.025, 0.0668, 0.6005], ["Y", 0.5119, 0.9559, 0.7087], ["O", 0.1967, 0.017, 0.9479], ["Zr", 0.4517, 0.937, 0.8215], ["O", 0.1685, 0.1957, 0.7761], ["O", 0.4582, 0.9414, 0.6332], ["O", 0.3619, 0.8703, 0.9816], ["O", 0.4853, 0.5569, 0.5081], ["O", 0.401, 0.7105, 0.5719], ["O", 0.0048, 0.0519, 0.5071], ["Y", 0.2101, 0.189, 0.9056], ["O", 0.1226, 0.6164, 0.9843], ["Y", 0.378, 0.4216, 0.8144], ["O", 0.6102, 0.1373, 0.9672], ["O", 0.2476, 0.1897, 0.6046], ["Y", 0.2917, 0.7052, 0.7775], ["O", 0.1629, 0.8625, 0.6332], ["O", 0.7528, 0.2679, 0.5131], ["O", 0.8086, 0.7539, 0.8787], ["Y", 0.6393, 0.3585, 0.5751], ["O", 0.401, 0.3053, 0.7469], ["O", 0.4412, 0.5801, 0.7797], ["Zr", 0.2922, 0.012, 0.6345], ["O", 0.5112, 0.7135, 0.9519], ["O", 0.9088, 0.5967, 0.7011], ["Y", 0.8183, 0.9082, 0.8281], ["Y", 0.5637, 0.5016, 0.6845], ["O", 0.7897, 0.8467, 0.7589], ["O", 0.6266, 0.7928, 0.5654], ["Zr", 0.9728, 0.8935, 0.6184], ["Zr", 0.0339, 0.4563, 0.5625], ["O", 0.6774, 0.1472, 0.601], ["O", 0.3847, 0.5246, 0.8777], ["O", 0.9976, 0.4626, 0.4975], ["O", 0.6495, 0.6633, 0.7123], ["O", 0.5164, 0.2689, 0.8297], ["Zr", 0.1531, 0.1235, 0.5474], ["O", 0.9651, 0.7914, 0.9628], ["O", 0.0774, 0.2643, 0.9512], ["O", 0.339, 0.8089, 0.8366], ["O", 0.5415, 0.3519, 0.9427], ["O", 0.3667, 0.3828, 0.4678], ["Zr", 0.8536, 0.2116, 0.8373], ["Zr", 0.3733, 0.5322, 0.576], ["O", 0.2109, 0.3651, 0.8582], ["O", 0.7502, 0.3177, 0.8779], ["O", 0.6615, 0.5241, 0.6168], ["O", 0.3257, 0.4961, 0.96], ["O", 0.8843, 0.1552, 0.6741], ["Zr", 0.3695, 0.3042, 0.6384], ["Y", 0.6079, 0.6789, 0.7883], ["O", 0.1957, 0.4953, 0.7803], ["O", 0.8805, 0.3817, 0.977], ["O", 0.8672, 0.8707, 0.4731]]}, "structure_after_r2scan": {"lattice_angstrom": [[10.99, 0.0, 0.0], [0.0, 10.99, 0.0], [0.0, 0.0, 30.335]], "sites_fractional": [["Si", 0.9659, 0.9779, 0.4594], ["Si", 0.2779, 0.2656, 0.4525], ["Si", 0.0345, 0.5209, 0.4516], ["Si", 0.2387, 0.7258, 0.4497], ["Si", 0.5287, 0.0056, 0.4528], ["Si", 0.7219, 0.2226, 0.4615], ["Si", 0.4658, 0.4844, 0.4586], ["Si", 0.7684, 0.7683, 0.4472], ["Ge", 0.1287, 0.3684, 0.4085], ["Si", 0.3851, 0.1222, 0.4105], ["Ge", 0.1207, 0.8783, 0.4135], ["Si", 0.3788, 0.6227, 0.4064], ["Ge", 0.6217, 0.3754, 0.4168], ["Si", 0.8716, 0.1274, 0.4137], ["Ge", 0.6289, 0.8751, 0.4032], ["Si", 0.885, 0.6251, 0.4089], ["Si", 0.997, 0.2466, 0.3642], ["Ge", 0.2509, 0.0024, 0.3646], ["Si", 0.0023, 0.7525, 0.3628], ["Ge", 0.2511, 0.498, 0.3609], ["Si", 0.5028, 0.251, 0.3642], ["Ge", 0.7565, 0.0076, 0.361], ["Si", 0.4999, 0.748, 0.3612], ["Ge", 0.7502, 0.4995, 0.3654], ["Si", 0.1236, 0.1264, 0.317], ["Si", 0.3764, 0.3736, 0.317], ["Si", 0.1236, 0.6264, 0.317], ["Si", 0.3764, 0.8736, 0.317], ["Si", 0.6236, 0.1264, 0.317], ["Si", 0.8764, 0.3736, 0.317], ["Si", 0.6236, 0.6264, 0.317], ["Si", 0.8764, 0.8736, 0.317], ["Si", 0.9986, 0.0014, 0.2727], ["Si", 0.2514, 0.2486, 0.2727], ["Si", 0.9986, 0.5014, 0.2727], ["Si", 0.2514, 0.7486, 0.2727], ["Si", 0.4986, 0.0014, 0.2727], ["Si", 0.7514, 0.2486, 0.2727], ["Si", 0.4986, 0.5014, 0.2727], ["Si", 0.7514, 0.7486, 0.2727], ["Ge", 0.1236, 0.3736, 0.2274], ["Si", 0.3764, 0.1264, 0.2274], ["Ge", 0.1236, 0.8736, 0.2274], ["Si", 0.3764, 0.6264, 0.2274], ["Ge", 0.6236, 0.3736, 0.2274], ["Si", 0.8764, 0.1264, 0.2274], ["Ge", 0.6236, 0.8736, 0.2274], ["Si", 0.8764, 0.6264, 0.2274], ["Si", 0.9986, 0.2486, 0.1811], ["Ge", 0.2514, 0.0014, 0.1811], ["Si", 0.9986, 0.7486, 0.1811], ["Ge", 0.2514, 0.5014, 0.1811], ["Si", 0.4986, 0.2486, 0.1811], ["Ge", 0.7514, 0.0014, 0.1811], ["Si", 0.4986, 0.7486, 0.1811], ["Ge", 0.7514, 0.5014, 0.1811], ["Si", 0.1236, 0.1264, 0.1359], ["Si", 0.3764, 0.3736, 0.1359], ["Si", 0.1236, 0.6264, 0.1359], ["Si", 0.3764, 0.8736, 0.1359], ["Si", 0.6236, 0.1264, 0.1359], ["Si", 0.8764, 0.3736, 0.1359], ["Si", 0.6236, 0.6264, 0.1359], ["Si", 0.8764, 0.8736, 0.1359], ["Si", 0.9919, 0.0042, 0.0884], ["Si", 0.2521, 0.2474, 0.0904], ["Si", 0.9962, 0.5017, 0.0928], ["Si", 0.2489, 0.7538, 0.0947], ["Si", 0.4933, 0.0067, 0.0899], ["Si", 0.7494, 0.2477, 0.0874], ["Si", 0.5062, 0.4963, 0.0909], ["Si", 0.7481, 0.7503, 0.0897], ["Ge", 0.117, 0.3694, 0.0484], ["Si", 0.3764, 0.1348, 0.0401], ["Ge", 0.1157, 0.8647, 0.0482], ["Si", 0.3813, 0.6356, 0.0528], ["Ge", 0.6061, 0.3561, 0.0401], ["Si", 0.8751, 0.1279, 0.0356], ["Ge", 0.6125, 0.8741, 0.0446], ["Si", 0.8701, 0.6186, 0.046], ["Si", 0.988, 0.283, 0.9934], ["Ge", 0.25, 0.9848, 0.0032], ["Si", 0.0201, 0.7139, 0.0046], ["Ge", 0.2423, 0.5202, 0.0126], ["Si", 0.4876, 0.2254, 0.9771], ["Ge", 0.7101, 0.0088, 0.9916], ["Si", 0.4645, 0.7697, 0.0008], ["Ge", 0.7593, 0.475, 0.9988], ["Zr", 0.8416, 0.5056, 0.6376], ["O", 0.3188, 0.894, 0.6915], ["O", 0.7634, 0.5526, 0.8003], ["O", 0.4355, 0.3427, 0.5739], ["Zr", 0.5092, 0.7465, 0.5178], ["O", 0.1978, 0.5361, 0.5656], ["O", 0.9089, 0.0459, 0.7916], ["O", 0.9113, 0.3807, 0.8232], ["O", 0.6006, 0.6112, 0.8779], ["O", 0.2196, 0.3081, 0.6834], ["O", 0.9904, 0.3727, 0.7437], ["Y", 0.815, 0.7223, 0.5512], ["O", 0.4347, 0.0667, 0.7657], ["O", 0.0032, 0.8775, 0.8546], ["Zr", 0.9907, 0.7434, 0.8996], ["O", 0.6176, 0.8345, 0.8315], ["Y", 0.8318, 0.0184, 0.7267], ["O", 0.8271, 0.9316, 0.5759], ["Y", 0.2064, 0.7659, 0.5597], ["O", 0.2285, 0.1993, 0.4968], ["O", 0.502, 0.9196, 0.4955], ["O", 0.6952, 0.8997, 0.6768], ["O", 0.2719, 0.029, 0.8579], ["Y", 0.1888, 0.519, 0.9078], ["O", 0.8356, 0.7206, 0.6289], ["Y", 0.1036, 0.4923, 0.7056], ["O", 0.5543, 0.302, 0.65], ["O", 0.8798, 0.5367, 0.5706], ["O", 0.6492, 0.1193, 0.715], ["O", 0.0293, 0.182, 0.8538], ["Zr", 0.564, 0.2295, 0.7673], ["O", 0.4676, 0.8221, 0.7634], ["Y", 0.6441, 0.9323, 0.6078], ["O", 0.6134, 0.3997, 0.7487], ["Zr", 0.0851, 0.3416, 0.8068], ["Zr", 0.7984, 0.7428, 0.6984], ["O", 0.625, 0.1102, 0.4695], ["O", 0.393, 0.1285, 0.674], ["O", 0.1573, 0.0636, 0.6856], ["Y", 0.0593, 0.214, 0.6475], ["O", 0.0369, 0.2605, 0.5649], ["O", 0.1343, 0.6268, 0.4656], ["O", 0.2481, 0.9637, 0.5629], ["Y", 0.1035, 0.0156, 0.8166], ["O", 0.7667, 0.3919, 0.6878], ["O", 0.9868, 0.5622, 0.8901], ["Zr", 0.8088, 0.4151, 0.7607], ["O", 0.7269, 0.0643, 0.856], ["O", 0.1758, 0.7163, 0.9025], ["O", 0.3938, 0.1775, 0.937], ["Y", 0.7945, 0.5082, 0.8754], ["O", 0.9555, 0.8763, 0.6872], ["Y", 0.5894, 0.1776, 0.8925], ["O", 0.7082, 0.9132, 0.9439], ["O", 0.0106, 0.7696, 0.5634], ["Zr", 0.6282, 0.7938, 0.9012], ["O", 0.8175, 0.3151, 0.608], ["Zr", 0.7248, 0.2234, 0.6612], ["Zr", 0.5041, 0.5205, 0.9277], ["Y", 0.8603, 0.1334, 0.5614], ["O", 0.705, 0.5311, 0.9471], ["O", 0.3083, 0.7625, 0.4953], ["O", 0.0248, 0.4353, 0.6356], ["O", 0.4905, 0.9269, 0.8894], ["Zr", 0.1445, 0.8557, 0.7044], ["O", 0.1746, 0.6772, 0.7152], ["Zr", 0.2842, 0.1647, 0.7297], ["O", 0.1714, 0.8857, 0.7675], ["O", 0.6917, 0.707, 0.4882], ["O", 0.379, 0.4816, 0.6418], ["O", 0.7565, 0.2427, 0.7813], ["Y", 0.2981, 0.874, 0.907], ["O", 0.023, 0.0529, 0.6002], ["Y", 0.5037, 0.9499, 0.7065], ["O", 0.1935, 0.0072, 0.9486], ["Zr", 0.4451, 0.926, 0.8206], ["O", 0.1621, 0.1907, 0.7776], ["O", 0.461, 0.9453, 0.6276], ["O", 0.361, 0.8659, 0.9826], ["O", 0.4884, 0.5471, 0.5085], ["O", 0.398, 0.6975, 0.5718], ["O", 0.0041, 0.0432, 0.5066], ["Y", 0.2074, 0.1781, 0.9065], ["O", 0.12, 0.6116, 0.9863], ["Y", 0.3727, 0.4121, 0.8162], ["O", 0.6083, 0.1298, 0.9692], ["O", 0.246, 0.1751, 0.6048], ["Y", 0.2863, 0.6948, 0.7774], ["O", 0.1556, 0.8447, 0.6303], ["O", 0.7541, 0.2597, 0.5131], ["O", 0.8046, 0.7453, 0.8803], ["Y", 0.6398, 0.3424, 0.5736], ["O", 0.397, 0.3022, 0.7477], ["O", 0.4364, 0.5722, 0.7819], ["Zr", 0.2903, 0.9938, 0.6327], ["O", 0.5087, 0.7079, 0.9532], ["O", 0.9054, 0.5859, 0.6986], ["Y", 0.8146, 0.8947, 0.8276], ["Y", 0.562, 0.4861, 0.6841], ["O", 0.7891, 0.8303, 0.7581], ["O", 0.6242, 0.7751, 0.5656], ["Zr", 0.9704, 0.8762, 0.6161], ["Zr", 0.0339, 0.4436, 0.5625], ["O", 0.6818, 0.1341, 0.6005], ["O", 0.3808, 0.5112, 0.8798], ["O", 0.9984, 0.4587, 0.4979], ["O", 0.6469, 0.6489, 0.7116], ["O", 0.5095, 0.2538, 0.8302], ["Zr", 0.1531, 0.1112, 0.5463], ["O", 0.9636, 0.7843, 0.9626], ["O", 0.0802, 0.2625, 0.9529], ["O", 0.3345, 0.7977, 0.8368], ["O", 0.5359, 0.343, 0.9445], ["O", 0.3644, 0.379, 0.4696], ["Zr", 0.8464, 0.1993, 0.8397], ["Zr", 0.3754, 0.519, 0.5763], ["O", 0.2052, 0.3545, 0.8599], ["O", 0.7427, 0.3034, 0.8804], ["O", 0.6583, 0.5076, 0.6167], ["O", 0.3243, 0.4926, 0.9623], ["O", 0.8861, 0.1449, 0.6757], ["Zr", 0.3706, 0.287, 0.6381], ["Y", 0.6042, 0.6705, 0.7867], ["O", 0.1912, 0.486, 0.783], ["O", 0.8816, 0.3778, 0.9788], ["O", 0.8648, 0.8675, 0.4721]]}, "definitions": "The barrier for holes is the channel's valence edge less the insulator's, and that for electrons is the insulator's conduction edge less the channel's. By our own rule, the glass's valence edge passes over one filled level for every 20 anions, which in oxides usually puts it 0.2 to 0.7 eV under the highest, and with nitrogen can put it further. Its conduction edge passes over up to as many empty levels that are spread over fewer than ten atoms.", "run_times": ["r²SCAN and HSE06 on the channel's crystal in our DFT code (8 atoms): 120 s on 16 vCPUs (Intel Xeon).", "melt, quench and vibrations of the glass with PET-MAD, 6 runs (99 atoms): 1,968 to 2,516 s each on 4 vCPUs (AMD EPYC).", "r²SCAN relaxation of the glass in our DFT code, 6 runs (99 atoms): 97 to 996 s each on 16 vCPUs (AMD EPYC, Intel Xeon).", "levels of the glass in our DFT code, once with HSE06 and twice with dielectric-dependent PBE0, 6 runs (99 atoms): 216 to 471 s each on 16 vCPUs (AMD EPYC, Intel Xeon).", "melt and quench of the insulator on the channel with PET-MAD, 10 runs (214 atoms): 578 to 1,156 s each on 16 vCPUs (AMD EPYC, Intel Xeon).", "r²SCAN relaxation of the stack in our DFT code, 10 runs (214 atoms): 105 to 393 s each on 16 vCPUs (AMD EPYC, Intel Xeon)."]}